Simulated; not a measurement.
{"film": "MoSi2", "face": "tetragonal MoSi₂(110)", "precursor": "MoO2Cl2", "co_reactants": ["Si2Cl6", "H2"], "about": "A calculated cycle of thermal atomic layer deposition (ALD), in growth on one face of the film itself, so it says nothing of nucleation on another material. Its values are calculated, and use a measurement only where they say so. The precursor and the process may never have been tried, and volatility wasn't calculated. * marks an adsorbed species, (g) a gas and (s) a solid. Formulas show which atoms are joined, and no multiple bonds.", "caveat": "In rev-vdW-DF2's tests of this slab with Cl, CO and an adatom, a finer k-mesh than the energies' moved an energy of adsorption by up to 0.005 eV (0.2%), a wider cell (where the site was the same) by 0.007 eV (0.3%), and more held layers by 0.04 eV (2.1%), where the percentages are of those energies' mean size. The film is taken to be this form of the crystal, though it may grow in another, or be amorphous.", "series": ["Thermal ALD on tetragonal MoSi₂(110) with Si2Cl6 and then H2, in which the metal's precursor changes", "Thermal ALD on tetragonal MoSi₂(110) from MoO2Cl2, in which the co-reactant changes", "Thermal ALD from MoO2Cl2 and Si2Cl6 and then H2, in which the film or its face changes"], "conditions": "MoO2Cl2 at 10 Pa for 2 s, then Si2Cl6 at 100 Pa for 10 s, then H2 at 100 Pa for 10 s, each followed by 5 s in vacuum.", "method": {"slab": "The slab was cut from the crystal at rev-vdW-DF2's lattice (a = 3.215, c = 7.867 Å), and is 6.8 Å thick, with its lowest 50% of atoms held and Mo and Si outermost. In rev-vdW-DF2 its surface energy is 8% above that of the lowest face that was tried, (112), at chemical potentials midway between those of the film's equilibria with its two neighbouring solids.", "dft": "Plane-wave PAW DFT in our DFT code. Each adsorbed fragment and each step was calculated alone on a slab about 11 to 14 Å wide. Learned potentials proposed poses and paths, and rev-vdW-DF2 gave the structures and the adsorbates' harmonic vibrations. r²SCAN+rVV10, optB88-vdW and RPBE are single points on those. optB88-vdW is close kin to rev-vdW-DF2, so their agreement shows little. RPBE has no dispersion, and can leave a molecule unbound on those structures, which acts as a false barrier to its landing, so its kinetics means little for bulky precursors.", "network": "The steps were listed by rule: the loss of each ligand, the scissions of small fragments, chosen transfers of H and of ligands, and the ways to volatile products. A step outside that list may be faster. A metal complex or silane that any of our cycles doses is taken only in the pose in which it lands, even where a step makes it on the face. Some have a form that is lower by 0.2 to about 2 eV, so such a step can be far too slow.", "rates": "Harmonic transition-state theory, on the adsorbates' own modes less a saddle's lowest, with those under 50 cm⁻¹ raised to that, and ideal gases with their full entropy. There's no tunnelling, and equivalent paths count once. Diffusion and a molecule's landing in its adsorbed state are assumed to have no barrier. An atom joins or leaves a solid, with no barrier, as a bare adatom. On a flat face a lone one usually lies well above the solid, so the last ligand may leave more easily at a real step or island. A metal atom can also do so with one of the face's O, as at a kink, and in a further run with one halogen. Either can give etching, which may or may not be real. Where DFT's layers of a compound film's own elements, or of Al or Zn, gather into islands, atoms also pass straight between those and the solids, which can speed etching as well as growth, though a step's values are a lone adatom's. Other atoms first have to leave theirs.", "simulation": "Our own mean-field rate equations, with 15 sites a nm² and nothing fitted to measurements, ran from the clean face for up to 100 cycles. Residues can go on building up for thousands, so even a growth that isn't marked as still changing may later fall, or stop. By-products never return, one with a metal, Si or B but no C or H leaves no faster than its vapour pressure in that functional allows (where it isn't also a reactant, and the calculated solids and 100 Pa of O2 can make it up; RPBE's is often many powers of ten above the others', and can give false etching), and the face keeps its structure. In a cycle, residues stay on top and block the face, and a solid that their chemical potentials favour is only noted. The precursor was also run by itself, on the steps that all its cycles on this face share, and once more with its metal's carbides, nitrides, oxides and phosphides free to grow and one atomic layer of the film within reach. Any carbon of its own can also become graphite, with no barrier, in a third such run, and in no other. In those three its own O, and its N except on a nitride, are crowded as its other fragments are. No other solid has a surface of its own, so the model can miss the growth of an oxide that ends a real window. The cycles ended sooner only where they repeated exactly, or were very slow to integrate. Any others are marked as still changing if their deposit varied by over 5% plus 0.005 atoms a nm² in the last 30, unless they swing. A swing's mean can depend on the time steps. The metal and each calculated compound of the film's two elements can grow, with no barrier to nucleation or to mixing, though a bare metal atom reaches a compound only through its pure solid, and one atomic layer of the earlier film can react in each cycle, or in the whole of a reactant's run by itself. Many windows rest on that depth. Si or B that nothing takes up stays adsorbed, so its dose limits itself by assumption. Bare foreign adatoms that are under 1e-20 a site name no solid, unless the face also holds islands of them, or bare carbon chains.", "crowding": "A fragment's binding weakens as in DFT's layers of it, or of one with the same two or more atoms other than H, and steeply beyond the densest, which a small cell can make too sharp for a large ligand. Any other, and NH3, is raised by the layer's spreading pressure times its van der Waals footprint, and if it's volatile by at most its binding. Any attraction in DFT's layers is left out, unless single atoms gather into islands. A gas with a calculated vapour pressure counts as volatile above 1e-4 Pa, a sharp switch that can itself start or stop the growth. Only this cycle's own layers lend their curves, so another cycle on this face may crowd the same fragment differently. A molecule that may lie on top of the layer takes almost no room, so one that evaporates slowly can pile up past a layer. A metal complex's saddle is raised as its reactants are, and any other by the mean of its two sides. There are no hydrogen bonds between unlike species, so NH3 and H2O are hindered too much. In 5678 of our rev-vdW-DF2 calculations of a fragment or a saddle in a layer of another, made after this rule was chosen, the mean rise was 0.52 eV, and 0.80 eV by this rule, whose mean error was 0.50 eV (77% of the rises' mean size). 40% of those layers were of O, CO, Cl or F, and 75% on pure metals. A full layer can jam, since a step's products need their whole size in it, which can give a false lack of growth. Growth can be very sensitive to those sizes: making one residue 7% smaller cut one cycle's a hundredfold, and giving fragments that differ only in H their own sizes, in place of one, moved some onsets by over 200 K, in several functionals alike. The model also assumes that H crowds only H, that bare metal atoms crowd only each other, that a co-reactant's own O, N, halogen, Si, B, Al or Zn species crowd only each other (but for O beside a halide or oxide precursor), and that all the rest crowd each other. In DFT's layers those groups do crowd each other. The assumption stands in for a real layer's defects and for reactions on top of it, so the groups' amounts can add up to more than a real face holds. One further run has a single group."}, "checks_against_measurements": ["This model missed our pass mark against published processes (70% of each outcome right, and temperatures within 50 K, better than guessing their median and 75% in order). So did an earlier version, whose cases guided its changes. It ran at its own doses, on flat faces, and is fitted to no case, but wasn't built blind to any. Growth counted, self-limited or not, at any temperature that the paper tried, unless one foreign solid stayed favoured. The figures are rev-vdW-DF2's. Its new cases are too few for a pass. Of 6 processes that grew the metal, it grew it in 3, but all of those are just old cases with one more dose. In 6 that grew an oxide or a nitride, it grew no metal, but nothing else either. For 7 precursors, its temperatures of decomposition were a mean 219 K from the published ones (42% of the absolute temperature; +162 K with its sign), or 120 K (23%; +40 K) if their carbon can become graphite, against 85 K for guessing their median. Many of the published ones are only upper bounds, and one is disputed. On the old cases, which are no test of the changes, it grew the metal in 19 of the 24 that did (RPBE in 4, and rev-vdW-DF2 in 2 if every adsorbate crowds every other), and wrongly in 3 of the 11 that didn't. It was off by 78 K (16%; +58 K) in 18 lowest reported temperatures of growth, against 47 K for guessing, and by 267 K (50%; +255 K) in 8 of decomposition, or 126 K (24%; +37 K) with graphite, against 86 K. Temperatures outside 50 to 650 °C count as those ends, and without graphite 9 of the 15 precursors didn't decompose below 650 °C. Most of the processes that grew the metal burn the ligands of Ru, Rh or Ir, and none confirms the model's growth from a chloride, or of a silicide or an aluminide.", "The model also missed our pass mark on published processes for Co, Cu, Ni, Pt, W and four nitrides, with no silicide or aluminide among them. They were listed beforehand, but the model was then changed after runs on closely related cycles, and a few weren't calculated. In rev-vdW-DF2 it grew the metal in 13 of 15 that did (7 if every adsorbate crowds every other, and 4 in RPBE), though two of those were only a Cu precursor's own decomposition. The count stayed at 13 until more of nitrogen's steps were added, which made it 14, but that came after these results had been seen, so the gain is no test. It grew the metal in just 2 of 12 more that had been set aside as poorer tests. It grew a conducting nitride in 2 of 10 that did, and only from 450 °C. Of 28 that gave an oxide, another nitride or nothing, it wrongly grew the conductor in 11 (4 with that crowding), and nothing in 14. With O₂ or O₃ as the only co-reactant, all 12 processes of Co, Cu, Ni and W really gave oxides, but it gave the metal in 7. It was off by a mean 122 K (23% of the absolute temperature; +89 K with its sign) in 11 lowest reported temperatures of growth, most of all on the nitrides, against 79 K for guessing their median. In 11 temperatures of decomposition, many only bounds and none on Cu or Ni, it was off by 264 K (51%; +264 K), or 135 K (26%; +84 K) with graphite, against 66 K. Those figures count as 650 °C the 2 that didn't grow below that, and the 7 that didn't decompose (1 with graphite).", "Against the tabulated enthalpies of 26 whole reactions of 12 precursors (halides, carbonyls and RuO₄), for each molecule of precursor, the mean absolute error was 1.57 eV (47% of the mean size) in rev-vdW-DF2, 1.59 (47%) in r²SCAN+rVV10, 1.94 (57%) in optB88-vdW and 1.76 (52%) in RPBE. Every one was too far uphill in every method, so the methods' spread doesn't show this error. VASP repeated three of them in all but RPBE, and was a further 0.05 to 0.36 eV uphill (2% to 13% of the error). In rev-vdW-DF2, 93 differences between them of over 0.3 eV (5.1 on average) were 15% off, and 95% had the right sign. So rev-vdW-DF2 missed our pass mark (0.5 eV and 15%). For 3 that burn two precursors' ligands, the mean absolute error was 5.53 eV (8.9% of the mean size) in rev-vdW-DF2, 4.46 (7.1%) in r²SCAN+rVV10, 5.67 (9.1%) in optB88-vdW and 4.88 (7.8%) in RPBE. So rev-vdW-DF2 missed our pass mark (the same).", "Against 15 barriers of small molecules on Ru, Rh, Ir and NiAl, derived from measurements (three are those of functionals that match molecular beams, one of them RPBE), the mean absolute error was 0.41 eV (46% of the mean size) in rev-vdW-DF2, 0.50 (55%) in r²SCAN+rVV10, 0.35 (39%) in optB88-vdW and 0.16 (18%) in RPBE. On average rev-vdW-DF2 put the 7 from the gas 0.56 eV (77%) too low, the 5 splittings on the surface 0.29 eV (31%) too low and the 3 recombinations 0.28 eV (22%) too high. In rev-vdW-DF2, 29 differences between them of over 0.2 eV (0.87 on average) were 58% off, and 86% had the right sign. So rev-vdW-DF2 missed our pass mark (0.2 eV and 25%, with differences under 50% off and 85% right in sign). RPBE met it. Trends between faces are barely tested. No measured case had a halogen, a precursor or a large ligand, or was on Mo or a silicide.", "Against 9 binding energies of H, O and small molecules on Ru, Rh and Ir, derived from measurements, the mean absolute error was 0.33 eV (29% of the mean size) in rev-vdW-DF2, 0.49 (43%) in r²SCAN+rVV10, 0.33 (29%) in optB88-vdW and 0.29 (25%) in RPBE. In rev-vdW-DF2, all of them were too strong. RPBE's error is mostly that of NH₃ and two alkanes, which it binds too weakly or not at all. In rev-vdW-DF2, 7 differences between them of over 0.2 eV (0.61 on average) were 25% off, and 100% had the right sign. So rev-vdW-DF2 missed our pass mark (0.2 eV and 25%, with differences under 50% off and 85% right in sign). Trends between faces are barely tested. No measured case had a halogen, a precursor or a large ligand, or was on Mo or a compound."], "this_network": {"fragments": 50, "steps": {"with a saddle": 73, "with no saddle on their lowest proposed path": 3, "with an estimated top": 4, "dropped, since a fragment of theirs falls apart by itself": 1}, "layers": 9}, "how_steps_are_given": "Each functional's list is the reaction energy and the barrier (electronic, in eV), and log10 of the rate constant per second at 200, 300 and 400 °C. All are for the bare face, and count from reactants that lie apart, so crowding changes them. A rate is the constant times each reactant's coverage, and a landing's is for one site at its dose's pressure. The bonds and the prefactor are rev-vdW-DF2's, and the prefactor goes with the electronic barrier at 300 °C. The lists of fastest steps rank only scissions, chosen transfers and desorption, and not additions or most other reverse steps, which may be faster.", "cycle": {"simulation": "rev-vdW-DF2's at 325 °C", "outcome": "self-limited growth, with solid SiO2 favoured; a dose converts or removes nearly all of the main solid within reach, so the amounts may depend on that assumed depth", "its mean cycle's balance for each Mo atom, to two figures, without traces but with side reactions, which an endless supply of gas can make huge": "MoO2Cl2(g) + 18 Si2Cl6(g) + 2 H2(g) → 0.0061 Mo5Si3(s) + 0.97 MoSi2(s) + 21 SiCl4(g) + 13 SiCl2(g) + 2 H2O(g)", "route": "One closed route along that cycle's net flows, for one unit of MoSi2. Others run beside it, so its net reaction needn't be the balance.", "net": {"reaction": "MoO2Cl2(g) + 5 Si2Cl6(g) + 2 H2(g) → MoSi2(s) + 8 SiCl4(g) + 2 H2O(g)", "electronic energy, and free energy at 200, 300 and 400 °C with each gas at 1 bar, in eV": {"rev-vdW-DF2": [-2.82, -3.5, -3.67, -3.83], "r²SCAN+rVV10": [-3.52, -4.19, -4.37, -4.53], "optB88-vdW": [-2.03, -2.71, -2.88, -3.04], "RPBE": [-2.59, -3.27, -3.44, -3.6]}, "agreement": "The functionals agree on the sign at 300 °C, where they differ by up to 1.49 eV, or 42% of its mean size.", "by_other_methods": {"about": "Enthalpy at 298 K, partly from measurement. The gases and the solid's free atoms are in each method, in Gaussians, with rev-vdW-DF2's vibrations. The atoms condense by their elements' measured enthalpies of sublimation (CRC Handbook, 2000), and a compound forms from its elements in rev-vdW-DF2. It has no spin–orbit coupling, whose lowering of a heavy atom would put deposition further downhill. No rate or simulation uses it. Against the tabulated enthalpies of 12 reductions of gaseous halides and oxides by H₂, the mean absolute error was 0.46 eV (20% of the mean size) in ωB97M-V, 0.55 (23%) in ωB97M(2) and 0.35 (15%) in CCSD(T). So ωB97M-V missed our pass mark (0.5 eV and 15%). On the 26 reactions by which the slabs' methods were checked, the mean absolute error was 0.72 eV (21% of the mean size) in ωB97M-V, 0.85 (25%) in ωB97M(2) and 0.32 (9.4%) in CCSD(T). On the 3 that burn ligands, the mean absolute error was 1.68 eV (2.7% of the mean size) in ωB97M-V, 1.68 (2.7%) in ωB97M(2) and 0.32 (2.1%) in CCSD(T) (on the 1 that gave a value). No scored case had Rh or Ir.", "enthalpy_at_25_°C_eV": {"CCSD(T)": -4.77, "ωB97M-V": -5.18, "ωB97M(2)": -4.24}}}, "doses": [{"dose": "MoO2Cl2", "sum": "11/14 MoSi2(s) + MoO2Cl2(g) → 5/14 Mo5Si3(s) + 1/2 SiCl4(g) + 2 O*", "steps": [{"step": "MoO2Cl2(g) → MoO2Cl2*", "rev-vdW-DF2": [-3.71, 0.0, 3.8, 3.7, 3.7], "r²SCAN+rVV10": [-3.93, 0.0, 3.8, 3.7, 3.7], "optB88-vdW": [-3.74, 0.0, 3.8, 3.7, 3.7], "RPBE": [-1.93, 0.0, 3.8, 3.7, 3.7]}, {"step": "MoO2Cl2* → MoO2Cl* + Cl*, with no saddle by assumption", "times": "1/2", "note": "Many starts of MoO2Cl2* fell apart as they relaxed on the learned potential PET-MAD, so the simulation lets it split and rejoin with no saddle, beside any path that has one. DFT didn't test that.", "reaction_energy_eV": {"rev-vdW-DF2": 0.06, "r²SCAN+rVV10": 0.14, "optB88-vdW": 0.08, "RPBE": -0.08}}, {"step": "MoO2Cl* → MoO2* + Cl*", "rev-vdW-DF2": [0.03, 4.3, 5.7, 6.8], "r²SCAN+rVV10": [0.03, 0.91, 3.0, 4.7, 5.9], "optB88-vdW": [0.0, 0.76, 4.6, 6.0, 7.0], "RPBE": [0.0, 0.87, 3.4, 5.0, 6.2], "bonds_at_the_saddle": "Mo–Cl 3.81 Å", "log10_prefactor": 12.7}, {"step": "MoO2* → MoO* + O*", "rev-vdW-DF2": [0.91, 1.41, -2.4, 0.2, 2.0], "r²SCAN+rVV10": [0.89, 1.49, -3.2, -0.5, 1.5], "optB88-vdW": [0.9, 1.4, -2.3, 0.3, 2.1], "RPBE": [0.95, 1.43, -2.7, 0.0, 1.9], "bonds_at_the_saddle": "Mo–O 3.11 Å", "log10_prefactor": 12.6}, {"step": "MoO* → Mo(s) + O*, as at a kink, with no saddle by assumption", "reaction_energy_eV": {"rev-vdW-DF2": -1.71, "r²SCAN+rVV10": -1.83, "optB88-vdW": -1.65, "RPBE": -1.53}}, {"step": "5/7 MoSi2(s) → 1/7 Mo5Si3(s) + Si*", "times": "11/10", "reaction_energy_eV": {"rev-vdW-DF2": 0.23, "r²SCAN+rVV10": 0.28, "optB88-vdW": 0.11, "RPBE": 0.3}}, {"step": "5/3 Mo(s) + Si* → 1/3 Mo5Si3(s)", "times": "3/5", "reaction_energy_eV": {"rev-vdW-DF2": -0.68, "optB88-vdW": -0.56, "RPBE": -0.77}}, {"step": "Cl* + Si* → SiCl*", "times": "1/2", "rev-vdW-DF2": [0.42, 7.7, 8.5, 9.1], "r²SCAN+rVV10": [0.35, 0.54, 6.9, 7.9, 8.6], "optB88-vdW": [0.45, 0.48, 7.5, 8.4, 9.0], "RPBE": [0.19, 0.48, 7.5, 8.4, 9.0], "bonds_at_the_saddle": "Si–Cl 2.66 Å", "log10_prefactor": 12.6}, {"step": "SiCl* + Cl* → SiCl2*", "times": "1/2", "rev-vdW-DF2": [0.3, 0.42, 7.6, 8.4, 9.0], "r²SCAN+rVV10": [0.27, 0.44, 7.5, 8.3, 8.9], "optB88-vdW": [0.32, 0.44, 7.5, 8.3, 8.8], "RPBE": [0.35, 0.5, 6.8, 7.7, 8.4], "bonds_at_the_saddle": "Cl–Si 2.73 Å", "log10_prefactor": 12.2}, {"step": "SiCl2* + Cl* → SiCl3*", "times": "1/2", "rev-vdW-DF2": [0.19, 0.24, 10.2, 10.6, 10.9], "r²SCAN+rVV10": [0.36, 0.37, 8.8, 9.5, 10.0], "optB88-vdW": [0.2, 0.2, 10.5, 10.9, 11.2], "RPBE": [0.32, 0.32, 9.3, 10.0, 10.4], "bonds_at_the_saddle": "Si–Cl 2.83 Å", "log10_prefactor": 12.7}, {"step": "MoO2Cl2* + SiCl3* → MoO2Cl* + SiCl4*", "times": "1/2", "rev-vdW-DF2": [0.53, 0.78, 5.0, 6.5, 7.5], "r²SCAN+rVV10": [0.62, 0.86, 4.2, 5.8, 6.9], "optB88-vdW": [0.53, 0.73, 5.5, 6.9, 7.8], "RPBE": [0.43, 0.67, 6.2, 7.4, 8.3], "bonds_at_the_saddle": "Mo–Cl 3.67 Å, Cl–Si 3.26 Å", "log10_prefactor": 13.3}, {"step": "SiCl4* → SiCl4(g)", "times": "1/2", "rev-vdW-DF2": [1.82, 1.82, -3.1, 0.2, 2.4], "r²SCAN+rVV10": [1.62, 1.62, -0.9, 1.9, 3.9], "optB88-vdW": [1.85, 1.85, -3.3, -0.1, 2.2], "RPBE": [0.37, 0.37, 12.5, 13.0, 13.1], "log10_prefactor": 16.2}]}, {"dose": "Si2Cl6", "sum": "5/14 Mo5Si3(s) + 5 Si2Cl6(g) → 25/14 MoSi2(s) + 15/2 SiCl4(g)", "steps": [{"step": "Si2Cl6(g) → Si2Cl6*", "times": "5", "rev-vdW-DF2": [-2.11, 0.0, 4.7, 4.7, 4.6], "r²SCAN+rVV10": [-1.96, 0.0, 4.7, 4.7, 4.6], "optB88-vdW": [-2.11, 0.0, 4.7, 4.7, 4.6], "RPBE": [-0.07, 0.0, 0.2, 0.3, 0.4]}, {"step": "Si2Cl6* → 2 SiCl3*", "times": "5", "rev-vdW-DF2": [-1.13, 0.25, 10.2, 10.6, 10.9], "r²SCAN+rVV10": [-1.01, 0.37, 8.9, 9.6, 10.0], "optB88-vdW": [-1.05, 0.25, 10.2, 10.6, 10.9], "RPBE": [-1.05, 0.39, 8.6, 9.3, 9.8], "bonds_at_the_saddle": "Si–Si 3.24 Å", "log10_prefactor": 12.8}, {"step": "SiCl3* → SiCl2* + Cl*", "times": "5/2", "rev-vdW-DF2": [-0.19, 0.05, 12.5, 12.6, 12.7], "r²SCAN+rVV10": [-0.36, 0.0, 13.0, 13.0, 13.0], "optB88-vdW": [-0.2, 0.01, 12.9, 12.9, 13.0], "RPBE": [-0.32, 0.0, 13.0, 13.1, 13.1], "bonds_at_the_saddle": "Si–Cl 2.83 Å", "log10_prefactor": 13.0}, {"step": "SiCl2* → SiCl* + Cl*", "times": "5/2", "rev-vdW-DF2": [-0.3, 0.13, 11.4, 11.7, 11.8], "r²SCAN+rVV10": [-0.27, 0.17, 11.0, 11.3, 11.5], "optB88-vdW": [-0.32, 0.12, 11.5, 11.7, 11.9], "RPBE": [-0.35, 0.15, 11.2, 11.5, 11.7], "bonds_at_the_saddle": "Cl–Si 2.73 Å", "log10_prefactor": 12.8}, {"step": "SiCl* → Cl* + Si*", "times": "5/2", "rev-vdW-DF2": [-0.42, 0.04, 11.9, 12.0, 12.0], "r²SCAN+rVV10": [-0.35, 0.18, 10.4, 10.7, 11.0], "optB88-vdW": [-0.45, 0.02, 12.1, 12.1, 12.2], "RPBE": [-0.19, 0.29, 9.3, 9.8, 10.2], "bonds_at_the_saddle": "Si–Cl 2.66 Å", "log10_prefactor": 12.3}, {"step": "SiCl3* + Cl* → SiCl4*", "times": "15/2", "rev-vdW-DF2": [0.75, 4.3, 5.7, 6.7], "r²SCAN+rVV10": [0.47, 0.72, 4.6, 5.9, 6.9], "optB88-vdW": [0.45, 0.73, 4.5, 5.9, 6.9], "RPBE": [0.51, 0.75, 4.3, 5.7, 6.7], "bonds_at_the_saddle": "Si–Cl 4.05 Å", "log10_prefactor": 12.3}, {"step": "SiCl4* → SiCl4(g)", "times": "15/2", "values": "as above"}, {"step": "1/7 Mo5Si3(s) + Si* → 5/7 MoSi2(s)", "times": "5/2", "reaction_energy_eV": {"rev-vdW-DF2": -0.23, "r²SCAN+rVV10": -0.28, "optB88-vdW": -0.11, "RPBE": -0.3}}]}, {"dose": "H2", "sum": "2 H2(g) + 2 O* → 2 H2O(g)", "steps": [{"step": "H2(g) → H2*", "times": "2", "rev-vdW-DF2": [-0.61, 0.0, 5.8, 5.7, 5.7], "r²SCAN+rVV10": [-0.69, 0.0, 5.8, 5.7, 5.7], "optB88-vdW": [-0.55, 0.0, 5.8, 5.7, 5.7], "RPBE": [-0.38, 0.0, 5.8, 5.7, 5.7]}, {"step": "H2* → 2 H*", "times": "2", "rev-vdW-DF2": [0.14, 0.29, 10.7, 11.1, 11.4], "r²SCAN+rVV10": [0.21, 0.31, 10.4, 10.9, 11.2], "optB88-vdW": [0.1, 0.32, 10.4, 10.8, 11.2], "RPBE": [0.2, 0.31, 10.5, 10.9, 11.2], "bonds_at_the_saddle": "H–H 1.38 Å", "log10_prefactor": 13.6}, {"step": "H* + O* → OH*", "times": "4", "rev-vdW-DF2": [0.38, 1.12, 0.7, 2.8, 4.2], "r²SCAN+rVV10": [0.36, 1.14, 0.5, 2.6, 4.1], "optB88-vdW": [0.42, 1.19, 0.0, 2.2, 3.7], "RPBE": [0.28, 1.08, 1.3, 3.2, 4.6], "bonds_at_the_saddle": "O–H 1.36 Å", "log10_prefactor": 12.7}, {"step": "2 OH* → H2O* + O*", "times": "2", "rev-vdW-DF2": [-0.01, 0.25, 11.5, 11.7, 12.0], "r²SCAN+rVV10": [-0.01, 0.29, 11.1, 11.4, 11.7], "optB88-vdW": [0.0, 0.26, 11.4, 11.7, 11.9], "RPBE": [-0.09, 0.25, 11.5, 11.8, 12.0], "bonds_at_the_saddle": "O–H 1.30 Å, H–O 1.16 Å", "log10_prefactor": 14.0}, {"step": "H2O* → H2O(g)", "times": "2", "rev-vdW-DF2": [0.72, 0.72, 8.1, 9.3, 10.0], "r²SCAN+rVV10": [0.81, 0.81, 7.2, 8.5, 9.4], "optB88-vdW": [0.72, 0.72, 8.1, 9.3, 10.0], "RPBE": [0.31, 0.31, 12.5, 12.9, 13.1], "log10_prefactor": 15.6}]}]}, "competing_reactions": {"fastest_steps_of_each_reactant_and_ligand": {"MoO2Cl2*": [{"step": "MoO2Cl2* → MoO2Cl* + Cl*, with no saddle by assumption", "values": "as above"}, {"step": "MoO2Cl2* → MoO2Cl* + Cl*", "rev-vdW-DF2": [0.06, 0.29, 10.2, 10.8, 11.1], "r²SCAN+rVV10": [0.14, 0.37, 9.3, 10.0, 10.5], "optB88-vdW": [0.08, 0.31, 10.0, 10.5, 10.9], "RPBE": [-0.08, 0.27, 10.5, 10.9, 11.3], "bonds_at_the_saddle": "Mo–Cl 3.23 Å", "log10_prefactor": 13.3}, {"step": "MoO2Cl2* → MoOCl2* + O*", "rev-vdW-DF2": [-0.3, 0.36, 9.5, 10.1, 10.6], "r²SCAN+rVV10": [-0.39, 0.31, 9.9, 10.5, 10.9], "optB88-vdW": [-0.31, 0.41, 8.9, 9.6, 10.1], "RPBE": [-0.09, 0.4, 9.0, 9.7, 10.2], "bonds_at_the_saddle": "Mo–O 2.28 Å", "log10_prefactor": 13.2}, {"step": "MoO2Cl2* → MoO2Cl2(g)", "rev-vdW-DF2": [3.71, 3.71, -20.1, -13.4, -8.7], "r²SCAN+rVV10": [3.93, 3.93, -22.6, -15.4, -10.4], "optB88-vdW": [3.74, 3.74, -20.5, -13.7, -9.0], "RPBE": [1.93, 1.93, -1.2, 2.2, 4.6], "log10_prefactor": 19.2}], "Si2Cl6*": [{"step": "Si2Cl6* → SiCl2SiCl3* + Cl*", "rev-vdW-DF2": [-0.89, 0.06, 11.8, 11.9, 12.0], "r²SCAN+rVV10": [-0.94, 0.08, 11.6, 11.8, 11.9], "optB88-vdW": [-0.93, 0.06, 11.8, 11.9, 12.0], "RPBE": [-1.05, 0.06, 11.8, 11.9, 12.0], "bonds_at_the_saddle": "Cl–Si 2.86 Å", "log10_prefactor": 12.4}, {"step": "Si2Cl6* → 2 SiCl3*", "values": "as above"}, {"step": "Si2Cl6* → Si2Cl6(g)", "rev-vdW-DF2": [2.11, 2.11, -4.3, -0.6, 2.0], "r²SCAN+rVV10": [1.96, 1.96, -2.7, 0.7, 3.1], "optB88-vdW": [2.11, 2.11, -4.3, -0.6, 2.0], "RPBE": [0.07, 0.07, 13.0, 13.1, 13.1], "log10_prefactor": 18.0}], "H2*": [{"step": "H2* → 2 H*", "values": "as above"}, {"step": "H2* → H2(g)", "rev-vdW-DF2": [0.61, 0.61, 8.6, 9.6, 10.3], "r²SCAN+rVV10": [0.69, 0.69, 7.7, 8.9, 9.7], "optB88-vdW": [0.55, 0.55, 9.3, 10.1, 10.7], "RPBE": [0.38, 0.38, 11.1, 11.6, 12.0], "log10_prefactor": 15.0}, {"step": "H2* + O* → OH* + H*", "rev-vdW-DF2": [0.53, 1.05, 1.7, 3.5, 4.8], "r²SCAN+rVV10": [0.57, 1.11, 1.0, 3.0, 4.4], "optB88-vdW": [0.52, 1.07, 1.5, 3.3, 4.6], "RPBE": [0.48, 1.04, 1.7, 3.6, 4.8], "bonds_at_the_saddle": "H–H 1.03 Å, H–O 1.33 Å", "log10_prefactor": 12.7}]}, "the_precursor_alone": {"about": "One dose and purge of the precursor on the clean face at 400 °C, in rev-vdW-DF2's simulation.", "gases_given_off_less_taken_up_per_nm2": {"MoO2Cl2(g)": -9.1, "SiCl4(g)": 4.1, "MoOCl3(g)": 0.54}, "left_on_each_nm2": {"O*": 17, "SiO*": 0.75}, "doubt": "For its gases to leave at 400 °C, the model's crowding has to weaken their binding: MoOCl3's by at least 1.8 eV. On a real face they may stay, or react in another way.", "one_of_its_routes": "1/2 MoSi2(s) + MoO2Cl2(g) → 1/2 Mo3Si(s) + 1/2 SiCl4(g) + 2 O*", "steps": [{"step": "MoO2Cl2(g) → MoO2Cl2*", "values": "as above"}, {"step": "MoO2Cl2* → MoO2Cl* + Cl*, with no saddle by assumption", "values": "as above"}, {"step": "MoO2Cl* → MoO2* + Cl*", "values": "as above"}, {"step": "MoO2* → MoO* + O*", "values": "as above"}, {"step": "MoO* → Mo(s) + O*, as at a kink, with no saddle by assumption", "values": "as above"}, {"step": "3/5 MoSi2(s) → 1/5 Mo3Si(s) + Si*", "times": "5/6", "reaction_energy_eV": {"rev-vdW-DF2": 0.26, "r²SCAN+rVV10": 0.3, "optB88-vdW": 0.15, "RPBE": 0.34}}, {"step": "5/3 Mo(s) + Si* → 1/3 Mo5Si3(s)", "times": "3/5", "values": "as above"}, {"step": "3/4 Mo5Si3(s) → 5/4 Mo3Si(s) + Si*", "times": "4/15", "reaction_energy_eV": {"rev-vdW-DF2": 0.4, "r²SCAN+rVV10": 0.45, "optB88-vdW": 0.32, "RPBE": 0.5}}, {"step": "Cl* + Si* → SiCl*", "times": "1/2", "values": "as above"}, {"step": "SiCl* + Cl* → SiCl2*", "times": "1/2", "values": "as above"}, {"step": "SiCl2* + Cl* → SiCl3*", "times": "1/2", "values": "as above"}, {"step": "SiCl3* + Cl* → SiCl4*", "times": "1/2", "values": "as above"}, {"step": "SiCl4* → SiCl4(g)", "times": "1/2", "values": "as above"}]}, "by_thermodynamics": {"about": "Each reactant's most favourable overall reaction by itself or with the film, whatever its rate, among the calculated solids and this network's gases, by rev-vdW-DF2's free energy at 300 °C.", "MoO2Cl2": {"reaction": "3/2 MoSi2(s) + MoO2Cl2(g) → 1/2 Mo5Si3(s) + SiO2(s) + 1/2 SiCl4(g)", "electronic energy, and free energy at 200, 300 and 400 °C with each gas at 1 bar, in eV": {"rev-vdW-DF2": [-4.23, -3.56, -3.43, -3.3], "r²SCAN+rVV10": [-4.87, -4.19, -4.06, -3.94], "optB88-vdW": [-4.54, -3.86, -3.73, -3.61], "RPBE": [-3.18, -2.5, -2.37, -2.25]}, "agreement": "The functionals agree on the sign at 300 °C, where they differ by up to 1.69 eV, or 50% of its mean size."}, "Si2Cl6": {"reaction": "Si2Cl6(g) → 1/2 Si(s) + 3/2 SiCl4(g)", "electronic energy, and free energy at 200, 300 and 400 °C with each gas at 1 bar, in eV": {"rev-vdW-DF2": [-0.11, -0.37, -0.41], "r²SCAN+rVV10": [-0.16, -0.42, -0.51], "optB88-vdW": [-0.07, -0.33, -0.38, -0.42], "RPBE": [-0.11, -0.38, -0.42, -0.47]}}, "H2": "none"}, "decomposition_in_the_gas": {"method": "Single points in Gaussian bases in our DFT code, on PBE0-D3(BJ) structures, for the single steps that a search with the learned potential OrbMol-v2 found likeliest. Saddles have transition-state theory's rates, and bonds that break without one a ceiling, from rejoining at every collision. The rates are for 10 Pa of the vapour in 100 Pa of N2, and are forward ones alone, so less is lost where the products rejoin. Surfaces, chains and routes of several steps aren't counted, and can be far faster. Against 5 measured rates of silanes' and aluminium alkyls' eliminations at high pressure, the rates were off by a mean factor of 18.1 in ωB97M-V, 19.8 in PBE0-D3(BJ) and 86.0 in r²SCAN-D4. As free-energy barriers, in ωB97M-V, 8 differences between them of over 0.2 eV (0.68 on average) were 29% off, and 100% had the right sign. So ωB97M-V missed our pass mark (tenfold, with differences under 50% off and 85% right in sign). No transition metal's rate was checked, nor the slowing at low pressure. These rates aren't in the simulation.", "MoO2Cl2": {"fastest_at_400_°C": "MoO2Cl2 → MoO2Cl + Cl", "log10 of a ceiling on the calculated channels' forward rate per second at 200, 300 and 400 °C": {"ωB97M-V": [-27.8, -20.4, -15.4], "PBE0-D3(BJ)": [-28.8, -21.3, -16.1], "r²SCAN-D4": [-30.6, -22.7, -17.2], "ωB97M(2)": [-29.0, -21.4, -16.2], "CCSD(T)": [-27.8, -20.5, -15.4]}}, "Si2Cl6": {"fastest_at_400_°C": "Si2Cl6 → SiCl4 + SiCl2", "log10 of the calculated channels' forward rate per second at 200, 300 and 400 °C": {"ωB97M-V": [-7.2, -3.5, -1.0], "PBE0-D3(BJ)": [-7.7, -3.9, -1.3], "r²SCAN-D4": [-7.7, -4.0, -1.3], "ωB97M(2)": [-8.3, -4.4, -1.7], "CCSD(T)": [-8.8, -4.8, -2.1]}}, "H2": {"fastest_at_400_°C": "H2 → 2 H", "log10 of a ceiling on the calculated channels' forward rate per second at 200, 300 and 400 °C": {"ωB97M-V": [-39.8, -31.6, -25.8], "PBE0-D3(BJ)": [-38.0, -30.1, -24.5], "r²SCAN-D4": [-39.4, -31.3, -25.6], "ωB97M(2)": [-39.8, -31.6, -25.8], "CCSD(T)": [-40.2, -31.9, -26.1]}}}}, "simulated_growth": {"about": "Simulated every 25 °C. Growth is the metal's atoms a nm² in the last cycle, and counts from 0.15. It's unlimited, as in chemical vapour deposition, if it's over 30 or if a dose of the precursor by itself still deposits over a quarter as much after 200 to 1,900 s of it, on the shared steps, which lack any traps or routes that this cycle's add. That deposit may then still be changing, by tenfold or more. What one reactant deposits otherwise is named at about that share, and etching is a net loss of the metal. Such rates assume an endless supply of gas. Self-limited growth needn't be saturated, since the cycle may clear the residues that stop a reactant by itself. A window is where growth is self-limited, the metal's share of the deposit is within 9 at.% of the film's, the precursor doesn't go on depositing with its residues, and no foreign solid is named. One is named only if it's favoured at the end of every dose (in unlimited growth, of the precursor's), among the elements and the incomplete set of compounds, nearly all binary, that were calculated. The face also has to hold over one atom a nm² of each of its foreign elements, even if only in whole ligands, so a solid may be favoured within a window too. Of several, the one that gains most for each of its atoms is named, though another may be more stable. Where the cycles swing, and no solid passes that test in all of them, one that passes it in over half of them is named. All four functionals put every checked deposition from a halide, a carbonyl or RuO4 too far uphill, by about half of its enthalpy's mean size, so a lack of growth, or etching, may be false even where they agree.", "doubt": "MoO2Cl or SiO leaves as fast as its vapour pressure in the model allows at 450 and 550 to 650 °C in rev-vdW-DF2; 500 to 525 °C in r²SCAN+rVV10; 475 to 500 and 550 to 650 °C in optB88-vdW; 425 to 525 °C in RPBE. That rate is an upper bound, and the pressure can be several powers of ten off, so any etching, onset or end of growth there is unsure. At 325 to 400 °C in rev-vdW-DF2 the cycles don't settle, but swing, and their mean is given. Such swings need the model's uniform layer, and may not be real. In rev-vdW-DF2 at 325 to 400 °C a dose converts or removes nearly all of the main solid in the one layer within reach, so with a deeper reach it might go on.", "rev-vdW-DF2": {"outcomes": {"50 to 200 °C": "no growth of MoSi2, with solid SiO2 favoured", "225 to 300 °C": "self-limited growth, with solid SiO2 favoured", "325 to 600 °C": "self-limited growth, with solid SiO2 favoured; a dose converts or removes nearly all of the main solid within reach, so the amounts may depend on that assumed depth", "625 to 650 °C": "self-limited growth; a dose converts or removes nearly all of the main solid within reach, so the amounts may depend on that assumed depth"}, "°C": [100, 150, 200, 250, 300, 350, 400], "Mo in a cycle": [0, 0, 0.071, 0.74, 2.2, 4.7, 6.9], "Si in a cycle": [0, 0, 0.14, 1.5, 4.4, 8.0, 11], "Mo from the precursor alone": [0, 0, 0.017, 0.01, 0, 0, 0], "where_the_layer_swings_from_cycle_to_cycle_so_that_the_last_ones'_mean_is_given": "325 to 450 °C", "at_200_°C_where_the_cycles_give_no_growth": {"left_on_each_nm2": {"Si*": 13, "O*": 2.2, "MoOCl3*": 1.1, "MoO2*": 0.5}}}, "r²SCAN+rVV10": {"outcomes": {"50 to 250 °C": "no growth of MoSi2, with solid SiO2 favoured", "275 to 650 °C": "self-limited growth, with solid SiO2 favoured"}, "°C": [100, 150, 200, 250, 300, 350, 400], "Mo in a cycle": [0, 0, 0, 0.069, 0.33, 0.26, 2.4], "Si in a cycle": [0, 0, 0, 0.14, 0.67, 0.52, 4.9], "Mo from the precursor alone": [0, 0, 0.01, 0.026, 0, 0, 0], "where_the_layer_swings_from_cycle_to_cycle_so_that_the_last_ones'_mean_is_given": "225 °C", "at_250_°C_where_the_cycles_give_no_growth": {"left_on_each_nm2": {"O*": 14, "Si*": 12, "SiO*": 0.23, "MoOCl*": 0.17}, "most_limiting_step": "MoO2* → MoO* + O*, in the dose and purge of MoO2Cl2. Its barrier on the bare face is 1.49 eV. Made ten times faster both ways, it raises the growth a few cycles later from 0.069 to 0.22, the most of 13 tried that pile up no residue. Over the last 20 of 200 more cycles the mean growth is 0.21 with that haste, and 0.069 without."}}, "optB88-vdW": {"outcomes": {"50 to 275 °C": "no growth of MoSi2, with solid SiO2 favoured", "300 °C": "self-limited growth, with solid SiO2 favoured", "325 to 350 °C": "self-limited growth, off the film's composition, with solid SiO2 favoured", "375 to 425 °C": "self-limited growth, with solid SiO2 favoured", "450 to 625 °C": "self-limited growth, with solid SiO2 favoured; a dose converts or removes nearly all of the main solid within reach, so the amounts may depend on that assumed depth", "650 °C": "self-limited growth; a dose converts or removes nearly all of the main solid within reach, so the amounts may depend on that assumed depth"}, "°C": [100, 150, 200, 250, 300, 350, 400], "Mo in a cycle": [0, 0, 0.074, 0.13, 0.2, 0.58, 1.7], "Si in a cycle": [0, 0, 0.15, 0.25, 0.4, 0.35, 3.5], "Mo from the precursor alone": [0, 0, 0.026, 0, 0, 0, 0], "earlier_cycles_that_did_grow_where_the_last_doesn't,_if_ten_or_more": {"225 °C": 47, "250 °C": 40, "275 °C": 15}, "where_the_layer_swings_from_cycle_to_cycle_so_that_the_last_ones'_mean_is_given": "475 to 525 °C", "at_275_°C_where_the_cycles_give_no_growth": {"left_on_each_nm2": {"O*": 16, "SiO*": 5.4, "Si*": 0.45}, "most_limiting_step": "2 OH* → H2O* + O*, in the dose and purge of H2. Its barrier on the bare face is 0.26 eV. Made ten times faster both ways, it raises the growth a few cycles later from 0.11 to 1.1, the most of 17 tried that pile up no residue. Over the last 20 of 200 more cycles the mean growth is 1.4 with that haste, and 0.11 without."}}, "RPBE": {"outcomes": {"50 to 250 °C": "no growth of MoSi2, with solid SiO2 favoured", "275 to 350 °C": "self-limited growth, with solid SiO2 favoured", "375 to 400 °C": "self-limited growth, off the film's composition, with solid SiO2 favoured", "425 °C": "etching, with solid SiO2 favoured", "450 to 500 °C": "etching", "525 to 650 °C": "etching; a dose converts or removes nearly all of the main solid within reach, so the amounts may depend on that assumed depth"}, "°C": [100, 150, 200, 250, 300, 350, 400], "Mo in a cycle": [0, 0, 0.019, 0.14, 0.31, 0.78, 0.17], "Si in a cycle": [0, 0, 0.038, 0.29, 0.62, 1.5, 0.11], "Mo from the precursor alone": [0, 0, 0.027, 0, 0, 0, -0.033], "at_250_°C_where_the_cycles_give_no_growth": {"left_on_each_nm2": {"O*": 5.7, "Si*": 2.5, "SiO*": 0.087}, "most_limiting_step": "MoO2* → MoO* + O*, in the dose and purge of MoO2Cl2. Its barrier on the bare face is 1.43 eV. Made ten times faster both ways, it raises the growth a few cycles later from 0.14 to 0.4, the most of 14 tried that pile up no residue. Over the last 20 of 200 more cycles the mean growth is 0.39 with that haste, and 0.14 without."}}, "rev-vdW-DF2, if every adsorbate crowds every other": {"50 to 225 °C": "no growth of MoSi2, with solid SiO2 favoured", "250 to 375 °C": "self-limited growth, with solid SiO2 favoured", "400 to 525 °C": "self-limited growth, off the film's composition", "550 to 600 °C": "self-limited growth, with solid SiO2 favoured; a dose converts or removes nearly all of the main solid within reach, so the amounts may depend on that assumed depth", "625 to 650 °C": "self-limited growth; a dose converts or removes nearly all of the main solid within reach, so the amounts may depend on that assumed depth"}, "rev-vdW-DF2, if a metal atom can join or leave the film with one halogen, as at a kink": {"50 to 175 °C": "no growth of MoSi2, with solid SiO2 favoured", "200 to 300 °C": "self-limited growth, with solid SiO2 favoured", "325 to 600 °C": "self-limited growth, with solid SiO2 favoured; a dose converts or removes nearly all of the main solid within reach, so the amounts may depend on that assumed depth", "625 to 650 °C": "self-limited growth; a dose converts or removes nearly all of the main solid within reach, so the amounts may depend on that assumed depth"}}, "one_simulated_cycle": {"about": "The mean of the last 48 of the 100 cycles, which swing, of rev-vdW-DF2's simulation at 325 °C, on each nm². Only the largest amounts are given.", "doses": [{"dose": "MoO2Cl2", "gases_given_off_less_taken_up": {"MoO2Cl2(g)": -3.4, "SiCl4(g)": 1.6, "MoOCl3(g)": 0.11}, "left_after_its_purge": {"O*": 17, "SiO*": 3.0, "Si*": 0.17}, "change_in_solids": {"MoSi2(s)": -2.0, "Mo5Si3(s)": 1.1}}, {"dose": "Si2Cl6", "gases_given_off_less_taken_up": {"SiCl4(g)": 68, "Si2Cl6(g)": -60, "SiCl2(g)": 44}, "left_after_its_purge": {"O*": 16, "SiO*": 3.2, "Si*": 1.9}, "change_in_solids": {"MoSi2(s)": 4.3, "Mo5Si3(s)": -0.87}}, {"dose": "H2", "gases_given_off_less_taken_up": {"H2(g)": -6.7, "H2O(g)": 6.7, "SiCl3OH(g)": 0.0094}, "left_after_its_purge": {"O*": 12, "Si*": 3.2, "SiO*": 0.73}, "change_in_solids": {"MoSi2(s)": 0.88, "Mo5Si3(s)": -0.17}}]}, "simulated_window_up_to_400_°C": {"rev-vdW-DF2": "none", "r²SCAN+rVV10": "none", "optB88-vdW": "none", "RPBE": "none", "agreement": "No functional has one.", "rev-vdW-DF2, if every adsorbate crowds every other": "none", "rev-vdW-DF2, if a metal atom can join or leave the film with one halogen, as at a kink": "none", "self-limited growth, without the window's other conditions": {"rev-vdW-DF2": "225 to 400 °C", "r²SCAN+rVV10": "275 to 400 °C", "optB88-vdW": "300 to 400 °C", "RPBE": "275 to 400 °C"}}}